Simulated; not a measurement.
{"material": "amorphous SiO₂/largely crystalline HfO₂ with an oxide layer of 75% Ti and 25% In", "family": "dipole layers between amorphous silica and largely crystalline hafnia", "design": {"dopant": "In", "codopant": "Ti", "share": 75}, "added_cations_1e14_per_cm2": {"In": 1.81, "Ti": 5.44}, "method": "Learned potentials made this structure. NEP89 quenched the two films, and PET-MAD relaxed them, and then, with every mass set to 25 u, melted the middle of the stack at 5000 K, held it at 3200 K for 4.5 ps, cooled it to 1400 K in 9 ps and then to 100 K, and relaxed it. r²SCAN at 500 eV (PAW, Γ point, dipole correction) then relaxed it for up to 12 steps, towards 0.12 eV/Å. Atoms tagged 0 stayed where the potentials put them, and those tagged 2 moved as one body. The undoped stacks' and crystalline oxides' values were calculated beforehand in the DFT code, with the same PAW files. A threshold shift is the vacuum step of a blank, which is the same stack with a layer of HfO₂, less this stack's.", "check_against_measurements": "This method missed its check: for six elements, differences between mean shifts were 0.32 V off, where 0.25 was allowed and predicting no change gives 0.44. That supports a large change's direction, and not its size. The other quantities are unchecked. No measured shift was compared for In. Measured with Ti alone, in other stacks: about +0.25 V for 1 nm of its oxide (Maeng et al., Applied Physics Letters 96, 082905, 2010).", "limits": "There is no silicon channel, gate metal or fixed charge, and the layer was put at the interface by hand. The potentials have no explicit long-range electrostatics. PET-MAD's energies favour large dipoles more than r²SCAN's do, so it probably exaggerates differences between layers. The slab's free faces can set its gap. The melt's height is fixed by an assumed volume for each oxide, which the added thickness mostly repeats.", "note": "This is one small glass. Its step scatters from glass to glass by 0.6 to 1.2 V, depending on the layer, so only the mean of many is a prediction. A state's shares are as the DFT code divides it among the atoms, and another division would give other shares.", "zero_of_the_shifts": "The blank only adds HfO₂ to HfO₂, which should shift nothing, yet its vacuum step lies 0.26 ± 0.05 V from that of the stack with no layer, for an unknown cause. So the zero of these shifts is unsure by about that much, and those from the blank were mostly more negative than the measured ones. This layer's mean shift is negative from the blank and positive from the stack with no layer, so the calculation doesn't show which way it moves a threshold.", "threshold_shift_of_all_cells_V": {"mean": -0.133, "standard_error": 0.06, "cells": 127, "mean_from_the_stack_with_no_layer": 0.128}, "r2SCAN": {"vacuum_step_hafnia_less_silica_eV": -1.237, "slab_gap_eV": 2.942, "highest_filled_state_shares": {"O": 0.96, "Si": 0.0, "Hf": 0.04, "Ti": 0.0, "In": 0.0}, "lowest_empty_state_shares": {"O": 0.21, "Si": 0.0, "Hf": 0.03, "Ti": 0.76, "In": 0.0}, "threshold_shift_V": 0.269, "largest_force_left_eV_per_angstrom": 0.097, "dopants": {"In": {"effective_coordination_number": 4.25, "oxygen_bond_angstrom": 2.108, "share_of_its_oxygens_on_Si": 0.1, "share_of_its_oxygens_on_Hf": 0.7}, "Ti": {"effective_coordination_number": 4.08, "oxygen_bond_angstrom": 1.867, "share_of_its_oxygens_on_Si": 0.24, "share_of_its_oxygens_on_Hf": 0.57}}, "Si_O_Si_bridges": 44, "oxygens_on_one_Si": 8, "O_O_bonds": 0}, "structure_from_the_learned_potentials": {"cell_angstrom": [10.5, 10.5, 29.0], "elements": "O O O Si O O Si O O Si Si Si O O Si Si O Si O Si O Si Si Si O O Si O Si O O O Si Si O O Si O O Si O O Si O O O O O O O O O O Si O Si Si O O Si O O O O O O O O Si O O O O Hf Hf O O O O O O O O Hf Hf O O Hf O O O Hf O O O O Hf Hf O O O O Hf O Hf O O O Hf O Hf Hf O O O O O Hf Hf Hf O O O Hf Hf O O Hf O Hf O O O Hf O Hf O O O O Hf O Hf O O O O O Ti Ti O O Ti O O O O Ti O Ti Ti O O In In O O", "tags": "01101111001111000100001000001101110101111011110100001100111001111000101021211221222121121211111111222211122221221211122112212211122222112112221111111111111111111111111", "positions_angstrom": [[9.99, 1.163, 5.374], [7.621, 1.153, 11.453], [5.874, 10.171, 12.786], [6.334, 0.602, 7.164], [10.04, 8.379, 9.384], [9.477, 6.665, 13.96], [10.07, 4.573, 10.463], [0.289, 7.572, 11.956], [8.33, 4.993, 7.866], [7.31, 4.896, 9.13], [1.283, 2.773, 8.823], [5.747, 9.541, 9.211], [7.269, 8.619, 15.381], [1.802, 1.393, 14.275], [10.016, 8.405, 7.754], [2.273, 7.023, 6.984], [2.165, 5.665, 6.086], [6.152, 5.812, 11.95], [5.89, 4.426, 8.45], [10.462, 2.546, 6.163], [2.137, 4.033, 8.155], [7.879, 7.685, 5.94], [3.091, 4.971, 12.311], [8.198, 4.75, 6.249], [9.816, 9.944, 7.253], [5.176, 10.099, 6.612], [4.969, 8.501, 6.834], [7.59, 0.715, 6.145], [6.145, 1.224, 12.211], [6.495, 5.748, 10.341], [8.616, 7.689, 7.378], [4.748, 5.048, 12.359], [8.891, 6.042, 12.558], [9.698, 8.274, 10.964], [2.608, 6.528, 8.509], [8.512, 4.28, 10.086], [9.007, 10.452, 5.928], [9.994, 4.899, 12.077], [2.729, 5.405, 10.799], [9.001, 0.639, 12.221], [2.593, 0.09, 11.235], [3.49, 7.952, 6.389], [5.697, 8.768, 11.975], [2.439, 6.182, 13.22], [0.446, 3.267, 10.107], [6.45, 2.223, 13.452], [8.546, 9.016, 5.177], [4.153, 8.533, 11.69], [6.987, 0.029, 8.528], [0.841, 7.789, 7.033], [8.214, 6.169, 5.406], [1.482, 3.083, 5.802], [6.133, 7.346, 12.575], [3.598, 0.995, 10.334], [6.249, 7.796, 6.096], [5.566, 3.624, 7.051], [1.906, 6.481, 9.939], [7.472, 5.252, 12.754], [2.541, 1.853, 9.404], [2.477, 4.132, 6.57], [10.492, 2.224, 7.746], [10.181, 1.773, 12.415], [4.47, 0.034, 9.367], [2.067, 8.039, 10.448], [6.441, 9.0, 10.546], [5.664, 2.043, 7.364], [4.088, 3.887, 6.423], [4.992, 8.235, 8.422], [2.639, 9.021, 11.62], [6.736, 4.058, 6.002], [0.37, 5.855, 9.803], [9.41, 3.754, 5.819], [3.392, 0.308, 21.81], [5.747, 2.231, 17.374], [1.98, 5.565, 22.294], [4.464, 9.089, 19.779], [1.933, 9.146, 20.114], [8.6, 2.066, 23.774], [8.602, 9.062, 23.775], [2.084, 5.642, 20.194], [0.864, 0.315, 22.009], [6.116, 3.816, 22.01], [0.542, 9.066, 23.821], [5.617, 5.544, 17.329], [9.896, 0.314, 23.401], [3.94, 2.031, 16.072], [1.784, 4.687, 17.775], [1.98, 9.065, 22.295], [7.4, 5.537, 20.245], [8.601, 5.566, 23.776], [10.149, 7.931, 18.602], [8.249, 3.832, 19.544], [7.506, 2.06, 20.134], [5.189, 7.841, 16.991], [9.797, 5.731, 16.581], [4.825, 6.511, 19.123], [3.132, 7.328, 19.738], [7.811, 1.693, 14.822], [8.644, 7.309, 21.817], [3.35, 9.062, 23.768], [8.644, 0.31, 21.818], [0.542, 2.066, 23.822], [10.111, 1.694, 17.033], [2.02, 8.907, 13.134], [0.872, 9.404, 18.292], [6.116, 0.317, 22.009], [3.391, 3.812, 21.811], [0.863, 3.815, 22.006], [4.644, 7.315, 23.396], [6.63, 9.872, 17.876], [7.232, 9.066, 22.302], [1.978, 2.066, 22.294], [7.573, 8.819, 20.142], [5.79, 2.065, 23.823], [1.619, 2.259, 17.004], [7.479, 6.898, 18.085], [9.921, 5.206, 19.75], [4.643, 0.314, 23.395], [9.896, 3.814, 23.4], [2.574, 0.509, 15.931], [2.08, 2.136, 20.086], [0.865, 7.314, 22.008], [6.117, 7.316, 22.011], [1.114, 3.935, 19.523], [4.644, 3.814, 23.395], [5.79, 5.564, 23.823], [2.383, 7.764, 17.852], [6.037, 8.217, 18.896], [5.0, 1.402, 18.932], [7.23, 2.066, 22.301], [3.349, 2.063, 23.765], [3.351, 5.566, 23.766], [0.544, 5.564, 23.821], [9.896, 7.314, 23.4], [3.725, 5.895, 16.201], [8.856, 6.936, 19.681], [3.393, 7.31, 21.81], [3.851, 9.41, 15.583], [0.639, 10.383, 16.438], [8.641, 3.813, 21.818], [7.231, 5.566, 22.303], [5.79, 9.067, 23.822], [3.46, 0.466, 19.702], [1.549, 4.276, 15.244], [9.494, 9.796, 11.466], [2.691, 10.498, 17.953], [9.942, 0.289, 18.652], [8.549, 0.271, 13.757], [3.336, 7.634, 16.285], [1.142, 7.361, 13.535], [2.27, 3.619, 12.719], [4.45, 3.863, 17.496], [0.825, 2.656, 13.611], [9.977, 3.013, 18.629], [6.638, 5.471, 15.716], [8.05, 1.791, 16.934], [6.145, 0.816, 15.75], [2.829, 3.541, 16.485], [4.814, 1.642, 11.293], [0.988, 5.67, 16.337], [5.968, 9.488, 16.117], [6.84, 3.91, 18.082], [1.487, 7.319, 15.475], [8.088, 0.232, 19.474], [8.189, 6.76, 15.7], [9.807, 2.432, 15.077], [8.559, 7.162, 11.364]]}, "structure_after_r2SCAN": {"cell_angstrom": [10.5, 10.5, 29.0], "elements": "O O O Si O O Si O O Si Si Si O O Si Si O Si O Si O Si Si Si O O Si O Si O O O Si Si O O Si O O Si O O Si O O O O O O O O O O Si O Si Si O O Si O O O O O O O O Si O O O O Hf Hf O O O O O O O O Hf Hf O O Hf O O O Hf O O O O Hf Hf O O O O Hf O Hf O O O Hf O Hf Hf O O O O O Hf Hf Hf O O O Hf Hf O O Hf O Hf O O O Hf O Hf O O O O Hf O Hf O O O O O Ti Ti O O Ti O O O O Ti O Ti Ti O O In In O O", "tags": "01101111001111000100001000001101110101111011110100001100111001111000101021211221222121121211111111222211122221221211122112212211122222112112221111111111111111111111111", "positions_angstrom": [[9.99, 1.163, 5.374], [7.493, 1.15, 11.408], [5.759, 10.164, 12.753], [6.334, 0.602, 7.164], [10.022, 8.382, 9.376], [9.417, 6.651, 13.926], [10.05, 4.56, 10.443], [0.209, 7.591, 11.93], [8.33, 4.993, 7.866], [7.31, 4.896, 9.13], [1.272, 2.77, 8.808], [5.744, 9.541, 9.209], [7.174, 8.542, 15.323], [1.651, 1.33, 14.196], [10.016, 8.405, 7.754], [2.273, 7.023, 6.984], [2.165, 5.665, 6.086], [6.104, 5.798, 11.938], [5.89, 4.426, 8.45], [10.462, 2.546, 6.163], [2.137, 4.033, 8.155], [7.879, 7.685, 5.94], [3.033, 4.931, 12.287], [8.198, 4.75, 6.249], [9.816, 9.944, 7.253], [5.176, 10.099, 6.612], [4.969, 8.501, 6.834], [7.59, 0.715, 6.145], [6.03, 1.219, 12.183], [6.481, 5.744, 10.334], [8.616, 7.689, 7.378], [4.694, 5.038, 12.338], [8.844, 6.035, 12.517], [9.62, 8.278, 10.939], [2.608, 6.528, 8.509], [8.494, 4.251, 10.078], [9.007, 10.452, 5.928], [9.962, 4.9, 12.05], [2.681, 5.356, 10.77], [8.876, 0.644, 12.168], [2.545, 0.041, 11.191], [3.49, 7.952, 6.389], [5.64, 8.749, 11.953], [2.363, 6.142, 13.185], [0.447, 3.268, 10.097], [6.322, 2.231, 13.412], [8.546, 9.016, 5.177], [4.105, 8.484, 11.652], [6.987, 0.029, 8.528], [0.841, 7.789, 7.033], [8.214, 6.169, 5.406], [1.482, 3.083, 5.802], [6.082, 7.332, 12.569], [3.543, 0.965, 10.305], [6.249, 7.796, 6.096], [5.566, 3.624, 7.051], [1.87, 6.45, 9.922], [7.431, 5.239, 12.736], [2.496, 1.811, 9.363], [2.477, 4.132, 6.57], [10.492, 2.224, 7.746], [10.043, 1.786, 12.352], [4.46, 0.023, 9.36], [2.013, 7.999, 10.444], [6.418, 8.987, 10.546], [5.664, 2.043, 7.364], [4.088, 3.887, 6.423], [4.992, 8.235, 8.422], [2.594, 8.98, 11.602], [6.736, 4.058, 6.002], [0.33, 5.844, 9.765], [9.41, 3.754, 5.819], [3.141, 0.14, 21.716], [5.554, 2.076, 17.299], [1.729, 5.396, 22.201], [4.258, 8.947, 19.688], [1.707, 8.975, 20.008], [8.349, 1.898, 23.68], [8.351, 8.894, 23.682], [1.872, 5.501, 20.1], [0.614, 0.147, 21.916], [5.865, 3.648, 21.916], [0.292, 8.898, 23.728], [5.487, 5.411, 17.248], [9.645, 0.146, 23.308], [3.777, 1.863, 16.006], [1.644, 4.539, 17.69], [1.73, 8.896, 22.201], [7.183, 5.366, 20.143], [8.35, 5.398, 23.683], [9.926, 7.783, 18.525], [8.059, 3.669, 19.461], [7.29, 1.902, 20.035], [5.062, 7.77, 16.874], [9.671, 5.604, 16.506], [4.634, 6.401, 18.985], [2.938, 7.179, 19.64], [7.697, 1.706, 14.765], [8.393, 7.141, 21.723], [3.1, 8.894, 23.674], [8.393, 0.142, 21.725], [0.291, 1.898, 23.729], [9.97, 1.56, 16.957], [1.981, 8.868, 13.12], [0.669, 9.226, 18.167], [5.866, 0.149, 21.915], [3.14, 3.644, 21.718], [0.612, 3.646, 21.913], [4.393, 7.146, 23.302], [6.442, 9.804, 17.782], [6.981, 8.898, 22.208], [1.728, 1.898, 22.2], [7.36, 8.675, 20.045], [5.539, 1.897, 23.729], [1.475, 2.101, 16.922], [7.282, 6.765, 18.005], [9.717, 5.059, 19.671], [4.392, 0.146, 23.301], [9.645, 3.646, 23.307], [2.397, 0.362, 15.828], [1.852, 1.969, 19.997], [0.614, 7.146, 21.915], [5.866, 7.148, 21.917], [0.928, 3.792, 19.439], [4.393, 3.646, 23.302], [5.54, 5.396, 23.73], [2.194, 7.58, 17.756], [5.832, 8.123, 18.772], [4.738, 1.275, 18.84], [6.98, 1.898, 22.207], [3.098, 1.895, 23.671], [3.1, 5.398, 23.672], [0.293, 5.396, 23.727], [9.645, 7.146, 23.307], [3.619, 5.811, 16.099], [8.634, 6.779, 19.608], [3.142, 7.142, 21.716], [3.71, 9.315, 15.491], [0.454, 10.238, 16.326], [8.39, 3.645, 21.725], [6.98, 5.397, 22.209], [5.539, 8.899, 23.729], [3.221, 0.308, 19.603], [1.421, 4.182, 15.175], [9.375, 9.796, 11.431], [2.492, 10.313, 17.846], [9.79, 0.146, 18.576], [8.416, 0.279, 13.704], [3.22, 7.534, 16.206], [1.063, 7.329, 13.501], [2.217, 3.578, 12.693], [4.295, 3.736, 17.37], [0.72, 2.633, 13.564], [9.803, 2.863, 18.557], [6.53, 5.366, 15.646], [7.927, 1.66, 16.864], [6.026, 0.748, 15.639], [2.676, 3.395, 16.403], [4.712, 1.652, 11.272], [0.869, 5.582, 16.28], [5.847, 9.422, 15.996], [6.661, 3.749, 17.981], [1.357, 7.244, 15.414], [7.931, 0.087, 19.382], [8.072, 6.673, 15.64], [9.698, 2.399, 15.025], [8.499, 7.145, 11.322]]}, "run_times": ["melt and quench of 2 cells with the learned potential PET-MAD, 64 runs (167 atoms): 2,274 to 6,223 s each on 4 vCPUs (AMD EPYC, Intel Xeon).", "r²SCAN relaxation, 128 runs (167 atoms): 106 to 886 s each on 16 vCPUs (AMD EPYC, Intel Xeon).", "HSE06 single point, 4 runs (167 atoms): 436 to 831 s each on 16 vCPUs (AMD EPYC, Intel Xeon)."]}